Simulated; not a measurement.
{"subject": "A step of wet etching: the Si–O bond of SiF₃–OTi(OH)₃, attacked in water by H₃O⁺ (hydrolysis), with 3 further water molecules", "context": "The cluster is a free molecule that stands for one site of a silicate of Ti, with no lattice to hold it. A metal starts with at most four neighbours here, fewer than it has in many solids, and so may react far more easily than its film. Its levels include its uptake of water, which is taken to be fast, so they aren't like for like with a nonmetal's. It can take up only the case's own few waters, which it shares with any second metal, so it may still have too few. The etchant is met in acid baths. Clusters and etchants are crossed systematically, so this needn't be a workable etch, and one step's rate isn't a film's etch rate.", "cluster_smiles": "[OH][Ti]([OH])([OH])[O:2][Si:1](F)(F)F", "etchant_smiles": "[OH3+:3]", "numbered_atoms": "1 is the centre, 2 leaves it, and 3 or an atom like it attacks. Protons on N, O, S and halogens are free to move, so the names are of the starting forms.", "total_charge": 1, "method": {"search": "A learned potential (OrbMol-v2), with a correction for the solvent that we fitted to DFT, searched at random for the complexes, intermediates and saddles, with protons passing directly or by way of the other molecules. It kept only paths on which the named etchant breaks the named bond, though a water may bind the centre too, and which leave the cluster's other bonds whole. So an attack by another of the molecules, on another bond or on a capping group may be faster. It also left out structures with a further bridge to a metal, which can be much lower. Most of that search ran on a quicker network that we taught to copy the potential, which then refined the lowest. A second search tried more of the waters on each metal, and other ways of sharing them and their protons, at the minima and saddles of the likelier paths, and a third did so again at those that then seemed to decide the barrier. DFT converged those that seemed clearly lower, and ωB97M-V chose among them. B3LYP-D4 binds each of a metal's ligands about 10 kJ/mol more weakly than ωB97M-V. That, and its liking for H₃O⁺, were then allowed for in choosing those forms, the paths and the side wells. All structures are closed shells, so no path by way of radicals, or of the solid's own electrons and holes, was searched.", "structures_and_vibrations": "B3LYP-D4 in PySCF, in a C-PCM continuum of water with SMD's radii (but at least 2 Å for metals), then converged the lowest candidates, followed each saddle downhill to both its ends by relaxations in short steps, and gave the vibrations, by differences of its forces. Its basis is def2-SVP on H to F, and def2-TZVP on heavier atoms without the main groups' f functions, with diffuse functions on N, chalcogens and halogens. Every structure, vibration and energy here is from DFT or beyond. ", "energies": "Final energies are single points by PySCF, in the def2-TZVPD basis with density fitting, in SMD's continuum of water at 25 °C, with SMD18's radii for Br and I and at least 2 Å for each metal. Elements past Kr have def2's scalar-relativistic core potentials, and there is no other relativity, no spin–orbit coupling and no counterpoise correction. The second continuum is C-PCM, with 1.2 times the van der Waals radii (1.32 Å for H, and at least 2.4 Å for metals) and no surface tensions. The values in a vacuum are on the same structures. There most ions with two or more negative charges don't bind their last electrons, which only the basis holds in. CCSD(T) is a composite estimate of its basis limit in a vacuum, with ωB97M-V's solvation energy added: Hartree–Fock in quadruple zeta, MP2's correlation extrapolated from triple and quadruple zeta (both by PySCF), and Psi4's DLPNO-CCSD(T) less its local MP2 in triple zeta, with its normal cut-offs, but for a tight one on pairs and looser ones on triples. The bases are jun-cc-pV(n+d)Z for H, B to F and Al to Cl, cc-pwCVnZ for the d block, and aug-cc-pwCVnZ less its highest diffuse shell for the heavier p block, with core potentials from Cu on. The d block's outer cores and the heavier p block's d shells are correlated, and other cores are frozen. On 14 small reactions of ours, the local approximation was 0.014 eV (0.6% of their mean size) from canonical CCSD(T) on average, and at most 0.04 eV (3%), and bound every complex a little too weakly.", "charges_and_bond_orders": "Charges, Wiberg's bond orders (both in intrinsic atomic orbitals) and frontier levels are ωB97M-V's in SMD. Atoms are numbered by their lines in that point's own structure, and angles are in degrees.", "free_energies": "A free energy adds to each method's energy the zero-point and thermal terms of a rigid rotor and harmonic oscillator, with Grimme's free-rotor entropy for soft modes, at 1 mol/L. Each state is the lowest arrangement that was found for it, with no symmetry number or entropy of conformers, so values are for one bond. Changes of conformer and of hydrogen bonds, the moves of protons away from an intermediate's centre or within the reactants' and products' complexes, and a metal's uptake of water are all taken to be fast.", "barriers_and_rates": "The barrier is the largest rise in free energy along the path, from the separate reactants, their complex, or any intermediate that is reached before that rise's top. B3LYP-D4, with estimated thermal terms, judges which minima off the path are so reached. But where such a minimum seemed deep enough to raise the barrier, and its way in lay within about 30 kJ/mol of that top, ωB97M-V at 25 °C settles it for all methods. Every method's barrier is along the path that is lowest by ωB97M-V, which needn't be its own lowest. Rates are Eyring's, with no tunnelling or recrossing. The continuum is that of pure water at 25 °C at every temperature, which is a rough stand-in for a hot or concentrated bath, and its own entropy is counted in the energy. Bringing molecules together costs a gas's entropy here, so a barrier from the separate reactants probably grows too fast with temperature, by roughly 15 kJ/mol in 100 K, and these rates give no reliable activation energy."}, "known_errors": "These calculations missed their check against measurements, in every method. On 31 measured rates of molecules in water, ωB97M-V's barriers are 13 kJ/mol (17%) off on average, which is over a hundredfold in rate. It orders 49 of 53 clearly different pairs of molecules' rates rightly, but its differences are about as far off as the measured ones are large. Against 19 etch rates of Si, Ge and their compounds, each taken as one site's barrier, it's 27 kJ/mol (30%) off, and orders only 16 of 21 clear pairs rightly, so it doesn't predict selectivities. Its 22 activation energies are 30 kJ/mol (51%) too low on average. No molecule tested an oxidation, fluoride's attack on Si, or any bond of Si or Ge but Si–O, and nothing tested HfO₂, ZrO₂, a low-k film or any III–V compound but AlN. For Si–O bonds, ωB97M-V's barriers are 13 kJ/mol (19%) too high on average for four methylsiloxanes with H₃O⁺ and OH⁻, but 30 (30%) too low against six etch rates of silica. Water's own path also runs in such a bath, so a barrier above water's doesn't mean that this etchant slows the step. In our own tests, three new searches in place of the one, with an earlier and less thorough way of following them up, moved 102 barriers by 4 kJ/mol (6%) on average, 13 of them by over 10, and by at most 26. Converging and vibrating the structures again in a triple-zeta basis on every atom moved 21 smaller cases' barriers by 1.2 kJ/mol (1.4%) on average, and by at most 4. The forces leave out the grid's response. Adding it, on a finer grid, moved 34 structures' free energies by 0.3 kJ/mol on average (0.4% of a typical barrier), and by at most 3.", "separate_reactants": {"about": "The zero of every level is the cluster alone at 1 mol/L, and the etchant together with its waters at 1 mol/L, each in the continuum. Its metal has taken up no more water there, so the other levels include any that it then binds.", "cluster": {"centre": "Si6", "centre's_charge": 2.13, "centre's_neighbours": [{"atoms": "Si6–O5", "group": "O(Ti), which leaves", "length_ang": 1.567, "bond_order": 0.87, "charge": -0.95, "hydrogen_bonds_accepted": 0}, {"atoms": "Si6–F7", "group": "F", "length_ang": 1.591, "bond_order": 0.65, "charge": -0.57, "hydrogen_bonds_accepted": 0, "angle_from_the_leaving_atom": 113}, {"atoms": "Si6–F8", "group": "F", "length_ang": 1.591, "bond_order": 0.65, "charge": -0.57, "hydrogen_bonds_accepted": 0, "angle_from_the_leaving_atom": 113}, {"atoms": "Si6–F9", "group": "F", "length_ang": 1.591, "bond_order": 0.65, "charge": -0.57, "hydrogen_bonds_accepted": 0, "angle_from_the_leaving_atom": 113}], "highest_filled_eV": -11.841, "lowest_empty_eV": 0.513, "imaginary_modes_counted_as_real_per_cm": ["33i", "23i"]}, "etchant_with_its_waters": {"molecules": "H₃O⁺ + 3 H₂O", "highest_filled_eV": -12.24, "imaginary_modes_counted_as_real_per_cm": ["30i"]}}, "mechanism": "associative: the centre takes a new group, and the bond breaks afterwards", "lowest_path_found": [{"point": "the reactants' complex", "molecules": "SiTiH₈O₆F₃⁺ + 2 H₂O", "free_energy_at_25_C_kJ_per_mol": {"ωB97M-V": -6.5, "PBE0-D3(BJ)": 8.1, "r²SCAN-D4": -2.7, "LC-ωPBE-D3(BJ)": 3.5, "ωB97M-V in C-PCM": -10.2}, "energy_without_thermal_terms_by_ωB97M-V_kJ_per_mol": -92.3, "centre": "Si6", "centre's_charge": 2.11, "centre's_neighbours": [{"atoms": "Si6–O5", "group": "O(Ti), which leaves", "length_ang": 1.57, "bond_order": 0.88, "charge": -0.94, "hydrogen_bonds_accepted": 0}, {"atoms": "Si6–F7", "group": "F", "length_ang": 1.592, "bond_order": 0.65, "charge": -0.57, "hydrogen_bonds_accepted": 0, "angle_from_the_leaving_atom": 114}, {"atoms": "Si6–F8", "group": "F", "length_ang": 1.595, "bond_order": 0.64, "charge": -0.57, "hydrogen_bonds_accepted": 0, "angle_from_the_leaving_atom": 113}, {"atoms": "Si6–F9", "group": "F", "length_ang": 1.591, "bond_order": 0.65, "charge": -0.57, "hydrogen_bonds_accepted": 0, "angle_from_the_leaving_atom": 112}]}, {"point": "saddle 1", "what": "Between the two ends of its descents, Si6–O10 forms.", "unstable_mode_per_cm": "164i", "that_mode_mostly_changes": ["Si6–O10"], "free_energy_at_25_C_kJ_per_mol": {"ωB97M-V": 15.0, "PBE0-D3(BJ)": 35.7, "r²SCAN-D4": 21.4, "LC-ωPBE-D3(BJ)": 28.2, "ωB97M-V in C-PCM": 12.2}, "energy_without_thermal_terms_by_ωB97M-V_kJ_per_mol": -74.7, "centre": "Si6", "centre's_charge": 2.06, "centre's_neighbours": [{"atoms": "Si6–O5", "group": "O(Ti), which leaves", "length_ang": 1.599, "bond_order": 0.79, "charge": -0.88, "hydrogen_bonds_accepted": 0}, {"atoms": "Si6–F7", "group": "F", "length_ang": 1.597, "bond_order": 0.64, "charge": -0.57, "hydrogen_bonds_accepted": 0, "angle_from_the_leaving_atom": 120}, {"atoms": "Si6–F8", "group": "F", "length_ang": 1.636, "bond_order": 0.58, "charge": -0.59, "hydrogen_bonds_accepted": 1, "angle_from_the_leaving_atom": 101}, {"atoms": "Si6–F9", "group": "F", "length_ang": 1.601, "bond_order": 0.63, "charge": -0.58, "hydrogen_bonds_accepted": 0, "angle_from_the_leaving_atom": 120}, {"atoms": "Si6–O10", "group": "OH₂", "length_ang": 2.278, "bond_order": 0.22, "charge": -0.73, "hydrogen_bonds_accepted": 0, "angle_from_the_leaving_atom": 82}]}, {"point": "intermediate 1", "what": "an adduct", "molecules": "SiTiH₁₀O₇F₃⁺ + H₂O", "free_energy_at_25_C_kJ_per_mol": {"ωB97M-V": 8.7, "PBE0-D3(BJ)": 25.8, "r²SCAN-D4": 12.9, "LC-ωPBE-D3(BJ)": 17.0, "ωB97M-V in C-PCM": 8.9}, "energy_without_thermal_terms_by_ωB97M-V_kJ_per_mol": -80.1, "centre": "Si6", "centre's_charge": 2.04, "centre's_neighbours": [{"atoms": "Si6–O5", "group": "O(Ti), which leaves", "length_ang": 1.631, "bond_order": 0.73, "charge": -0.86, "hydrogen_bonds_accepted": 0}, {"atoms": "Si6–F7", "group": "F", "length_ang": 1.62, "bond_order": 0.61, "charge": -0.59, "hydrogen_bonds_accepted": 0, "angle_from_the_leaving_atom": 118}, {"atoms": "Si6–F8", "group": "F", "length_ang": 1.659, "bond_order": 0.56, "charge": -0.62, "hydrogen_bonds_accepted": 0, "angle_from_the_leaving_atom": 96}, {"atoms": "Si6–F9", "group": "F", "length_ang": 1.622, "bond_order": 0.61, "charge": -0.59, "hydrogen_bonds_accepted": 0, "angle_from_the_leaving_atom": 121}, {"atoms": "Si6–O10", "group": "OH₂", "length_ang": 1.934, "bond_order": 0.38, "charge": -0.71, "hydrogen_bonds_accepted": 0, "angle_from_the_leaving_atom": 90}]}, {"point": "saddle 2", "what": "Between the two ends of its descents, H17 moves from O10 to O13.", "unstable_mode_per_cm": "724i", "that_mode_mostly_changes": ["O13–H17", "O10–H17"], "free_energy_at_25_C_kJ_per_mol": {"ωB97M-V": 16.0, "PBE0-D3(BJ)": 27.5, "r²SCAN-D4": 10.7, "LC-ωPBE-D3(BJ)": 18.9, "ωB97M-V in C-PCM": 20.0}, "energy_without_thermal_terms_by_ωB97M-V_kJ_per_mol": -67.0, "centre": "Si6", "centre's_charge": 2.02, "centre's_neighbours": [{"atoms": "Si6–O5", "group": "O(Ti), which leaves", "length_ang": 1.653, "bond_order": 0.68, "charge": -0.82, "hydrogen_bonds_accepted": 0}, {"atoms": "Si6–F7", "group": "F", "length_ang": 1.622, "bond_order": 0.61, "charge": -0.59, "hydrogen_bonds_accepted": 0, "angle_from_the_leaving_atom": 121}, {"atoms": "Si6–F8", "group": "F", "length_ang": 1.697, "bond_order": 0.52, "charge": -0.6, "hydrogen_bonds_accepted": 1, "angle_from_the_leaving_atom": 91}, {"atoms": "Si6–F9", "group": "F", "length_ang": 1.629, "bond_order": 0.6, "charge": -0.6, "hydrogen_bonds_accepted": 0, "angle_from_the_leaving_atom": 124}, {"atoms": "Si6–O10", "group": "OH₂", "length_ang": 1.811, "bond_order": 0.49, "charge": -0.77, "hydrogen_bonds_accepted": 0, "angle_from_the_leaving_atom": 88}], "other_changing_bonds": [{"atoms": "O10–H17", "length_ang": 1.181, "bond_order": 0.44}, {"atoms": "O13–H17", "length_ang": 1.234, "bond_order": 0.39}]}, {"point": "intermediate 2", "what": "an adduct", "molecules": "SiTiH₁₀O₇F₃⁺ + H₂O", "free_energy_at_25_C_kJ_per_mol": {"ωB97M-V": 6.1, "PBE0-D3(BJ)": 23.2, "r²SCAN-D4": 8.2, "LC-ωPBE-D3(BJ)": 11.3, "ωB97M-V in C-PCM": 20.7}, "energy_without_thermal_terms_by_ωB97M-V_kJ_per_mol": -90.4, "centre": "Si6", "centre's_charge": 2.0, "centre's_neighbours": [{"atoms": "Si6–O5", "group": "O(Ti), which leaves", "length_ang": 1.679, "bond_order": 0.63, "charge": -0.76, "hydrogen_bonds_accepted": 0}, {"atoms": "Si6–F7", "group": "F", "length_ang": 1.629, "bond_order": 0.6, "charge": -0.6, "hydrogen_bonds_accepted": 0, "angle_from_the_leaving_atom": 117}, {"atoms": "Si6–F8", "group": "F", "length_ang": 1.737, "bond_order": 0.47, "charge": -0.62, "hydrogen_bonds_accepted": 1, "angle_from_the_leaving_atom": 89}, {"atoms": "Si6–F9", "group": "F", "length_ang": 1.705, "bond_order": 0.49, "charge": -0.61, "hydrogen_bonds_accepted": 1, "angle_from_the_leaving_atom": 90}, {"atoms": "Si6–O10", "group": "OH", "length_ang": 1.654, "bond_order": 0.74, "charge": -0.92, "hydrogen_bonds_accepted": 0, "angle_from_the_leaving_atom": 122}]}, {"point": "saddle 3", "what": "Between the two ends of its descents, Si6–O5 breaks.", "unstable_mode_per_cm": "75i", "that_mode_mostly_changes": ["O5–Si6"], "free_energy_at_25_C_kJ_per_mol": {"ωB97M-V": 30.3, "PBE0-D3(BJ)": 50.4, "r²SCAN-D4": 38.4, "LC-ωPBE-D3(BJ)": 37.4, "ωB97M-V in C-PCM": 33.5}, "energy_without_thermal_terms_by_ωB97M-V_kJ_per_mol": -48.1, "centre": "Si6", "centre's_charge": 2.07, "centre's_neighbours": [{"atoms": "Si6–O5", "group": "O(Ti), which leaves", "length_ang": 2.435, "bond_order": 0.17, "charge": -0.6, "hydrogen_bonds_accepted": 0}, {"atoms": "Si6–F7", "group": "F", "length_ang": 1.595, "bond_order": 0.64, "charge": -0.57, "hydrogen_bonds_accepted": 0, "angle_from_the_leaving_atom": 78}, {"atoms": "Si6–F8", "group": "F", "length_ang": 1.605, "bond_order": 0.61, "charge": -0.56, "hydrogen_bonds_accepted": 1, "angle_from_the_leaving_atom": 77}, {"atoms": "Si6–F9", "group": "F", "length_ang": 1.615, "bond_order": 0.61, "charge": -0.6, "hydrogen_bonds_accepted": 0, "angle_from_the_leaving_atom": 174}, {"atoms": "Si6–O10", "group": "OH", "length_ang": 1.593, "bond_order": 0.85, "charge": -0.93, "hydrogen_bonds_accepted": 0, "angle_from_the_leaving_atom": 84}]}, {"point": "the products' complex", "molecules": "TiH₁₀O₆²⁺ + SiH₂O₂F₃⁻", "free_energy_at_25_C_kJ_per_mol": {"ωB97M-V": 2.8, "PBE0-D3(BJ)": 24.7, "r²SCAN-D4": 17.8, "LC-ωPBE-D3(BJ)": 3.9, "ωB97M-V in C-PCM": 18.0}, "energy_without_thermal_terms_by_ωB97M-V_kJ_per_mol": -91.6, "centre": "Si6", "centre's_charge": 2.01, "centre's_neighbours": [{"atoms": "Si6–O5", "group": "OH₂(Ti), which leaves", "length_ang": 3.794, "bond_order": 0, "charge": -0.69, "hydrogen_bonds_accepted": 0}, {"atoms": "Si6–F7", "group": "F", "length_ang": 1.695, "bond_order": 0.52, "charge": -0.65, "hydrogen_bonds_accepted": 0}, {"atoms": "Si6–F8", "group": "F", "length_ang": 1.721, "bond_order": 0.47, "charge": -0.6, "hydrogen_bonds_accepted": 1}, {"atoms": "Si6–F9", "group": "F", "length_ang": 1.633, "bond_order": 0.6, "charge": -0.6, "hydrogen_bonds_accepted": 0}, {"atoms": "Si6–O10", "group": "OH", "length_ang": 1.678, "bond_order": 0.67, "charge": -0.86, "hydrogen_bonds_accepted": 1}, {"atoms": "Si6–O12", "group": "OH", "length_ang": 1.673, "bond_order": 0.68, "charge": -0.88, "hydrogen_bonds_accepted": 1}], "imaginary_modes_counted_as_real_per_cm": ["75i"]}], "barrier": {"at_25_C_kJ_per_mol": {"ωB97M-V": 36.8, "PBE0-D3(BJ)": 50.4, "r²SCAN-D4": 41.0, "LC-ωPBE-D3(BJ)": 37.4, "ωB97M-V in C-PCM": 43.7}, "range_over_the_methods_kJ_per_mol": 13.6, "that_range_as_percent_of_ωB97M-V's_barrier": 37, "by_ωB97M-V_it_runs": "from the reactants' complex to saddle 3", "its_parts_by_ωB97M-V_kJ_per_mol": {"energy_in_a_vacuum": 110.7, "the_continuum": -66.4, "zero_point_energy": -5.3, "thermal_enthalpy": 0.4, "minus_T_times_entropy": -2.6}, "the_same_rise_by_the_structures'_B3LYP-D4_kJ_per_mol": 41.1}, "rates": [{"celsius": 25, "barrier_by_ωB97M-V_kJ_per_mol": 36.8, "log10_of_the_rate_per_second_with_1_mol_per_L_of_etchant": {"ωB97M-V": 6.3, "PBE0-D3(BJ)": 4.0, "r²SCAN-D4": 5.6, "LC-ωPBE-D3(BJ)": 6.2, "ωB97M-V in C-PCM": 5.1}}, {"celsius": 80, "barrier_by_ωB97M-V_kJ_per_mol": 41.7, "log10_of_the_rate_per_second_with_1_mol_per_L_of_etchant": {"ωB97M-V": 6.7, "PBE0-D3(BJ)": 3.7, "r²SCAN-D4": 5.5, "LC-ωPBE-D3(BJ)": 5.7, "ωB97M-V in C-PCM": 6.2}}, {"celsius": 160, "barrier_by_ωB97M-V_kJ_per_mol": 57.9, "log10_of_the_rate_per_second_with_1_mol_per_L_of_etchant": {"ωB97M-V": 6.0, "PBE0-D3(BJ)": 3.6, "r²SCAN-D4": 5.0, "LC-ωPBE-D3(BJ)": 5.1, "ωB97M-V in C-PCM": 5.6}}], "ways_into_side_wells": [{"from": "intermediate 2", "to": "an adduct", "point": "saddle 4", "what": "Between the two ends of its descents, H21 moves from O11 to O12 and H22 moves from O12 to O5.", "unstable_mode_per_cm": "558i", "that_mode_mostly_changes": ["O5–H22", "O12–H22"], "free_energy_at_25_C_kJ_per_mol": {"ωB97M-V": 44.8, "PBE0-D3(BJ)": 61.4, "r²SCAN-D4": 42.6, "LC-ωPBE-D3(BJ)": 50.0, "ωB97M-V in C-PCM": 57.4}, "energy_without_thermal_terms_by_ωB97M-V_kJ_per_mol": -37.7, "centre": "Si6", "centre's_charge": 2.0, "centre's_neighbours": [{"atoms": "Si6–O5", "group": "O(Ti), which leaves", "length_ang": 1.692, "bond_order": 0.62, "charge": -0.86, "hydrogen_bonds_accepted": 1}, {"atoms": "Si6–F7", "group": "F", "length_ang": 1.636, "bond_order": 0.6, "charge": -0.6, "hydrogen_bonds_accepted": 0, "angle_from_the_leaving_atom": 117}, {"atoms": "Si6–F8", "group": "F", "length_ang": 1.685, "bond_order": 0.52, "charge": -0.65, "hydrogen_bonds_accepted": 0, "angle_from_the_leaving_atom": 91}, {"atoms": "Si6–F9", "group": "F", "length_ang": 1.745, "bond_order": 0.46, "charge": -0.61, "hydrogen_bonds_accepted": 1, "angle_from_the_leaving_atom": 90}, {"atoms": "Si6–O10", "group": "OH", "length_ang": 1.658, "bond_order": 0.73, "charge": -0.92, "hydrogen_bonds_accepted": 0, "angle_from_the_leaving_atom": 121}], "other_changing_bonds": [{"atoms": "O5–H22", "length_ang": 1.276, "bond_order": 0.34}, {"atoms": "O11–H21", "length_ang": 1.98, "bond_order": 0.05}, {"atoms": "O12–H22", "length_ang": 1.159, "bond_order": 0.47}]}], "net_reaction": {"about": "That bond's reaction with the neutral reagent, between separate molecules in the continuum with no explicit water, each at 1 mol/L but for water, which is pure. Against eight measured equilibria, ωB97M-V's net reactions are 28 kJ/mol (109%) too favourable for the four in which HF replaces a borate's OH, and 6 (47%) off on average for the rest.", "smiles": "O + [OH][Ti]([OH])([OH])[O][Si](F)(F)F >> O[Si](F)(F)F + [OH][Ti]([OH])([OH])[OH]", "free_energy_at_25_C_kJ_per_mol": {"ωB97M-V": 16.9, "PBE0-D3(BJ)": 17.5, "r²SCAN-D4": 14.9, "LC-ωPBE-D3(BJ)": 19.3, "CCSD(T)": 18.6, "ωB97M-V in C-PCM": 15.9}, "energy_without_thermal_terms_by_ωB97M-V_kJ_per_mol": 37.0}, "other_saddles_or_held_points": {"about": "These are the structures' own B3LYP-D4 energies, with no thermal terms, above the reactants' complex. None is on the paths above.", "list": [{"between": ["an adduct", "an adduct"], "is_a_saddle": true, "energy_kJ_per_mol": 41.2, "changing_bonds_ang": ["O–H 1.22", "O–H 1.20"]}, {"between": ["intermediate 2", "an adduct"], "is_a_saddle": true, "energy_kJ_per_mol": 44.9, "changing_bonds_ang": ["Si–O 2.90"]}, {"between": ["the products' complex", "an adduct"], "is_a_saddle": true, "energy_kJ_per_mol": 49.3, "changing_bonds_ang": ["O–Si 2.31"]}, {"between": ["intermediate 1", "an adduct"], "is_a_saddle": true, "energy_kJ_per_mol": 57.7, "changing_bonds_ang": ["O–H 1.73", "O–H 1.30", "O–H 1.15"]}, {"between": ["the products' complex", "an adduct"], "is_a_saddle": true, "energy_kJ_per_mol": 64.9, "changing_bonds_ang": ["O–H 1.03", "O–Si 2.23", "O–H 1.53", "O–H 1.04", "O–H 1.50"]}, {"between": ["the products' complex", "an adduct"], "is_a_saddle": true, "energy_kJ_per_mol": 65.2, "changing_bonds_ang": ["O–Si 2.23", "O–H 1.50", "O–H 1.04"]}, {"between": ["an adduct", "a side reaction's product"], "is_a_saddle": true, "energy_kJ_per_mol": 75.5, "changing_bonds_ang": ["Ti–O 3.36"]}]}, "starts_in_the_search": 9951, "series": ["SiF₃ bound to a metal through O, in which what changes is the group that leaves", "SiF₃–OTi(OH)₃ with each etchant"], "structures_ang": {"the separate cluster": ["O 0.772 2.163 -0.093", "Ti 0.915 0.381 -0.289", "O 1.230 -0.033 -2.012", "O 2.234 -0.257 0.756", "O -0.693 -0.412 0.230", "Si -2.102 -0.940 0.669", "F -2.345 -2.458 0.258", "F -3.302 -0.117 0.026", "F -2.325 -0.876 2.243", "H 1.298 2.731 0.494", "H 1.310 0.589 -2.754", "H 3.007 -0.771 0.471"], "the reactants' complex": ["O -1.321 -2.094 0.442", "Ti -1.170 -0.467 -0.313", "O -0.608 1.440 -1.229", "O -0.068 -1.210 -1.986", "O -1.683 0.624 1.155", "Si -1.354 1.118 2.608", "F -0.837 -0.031 3.581", "F -0.228 2.247 2.653", "F -2.620 1.756 3.331", "O 1.524 2.271 0.231", "O -2.651 -0.441 -1.332", "O 2.195 -2.210 -0.933", "O 0.822 -0.335 0.504", "H -0.747 -2.499 1.113", "H 0.150 1.908 -0.797", "H 0.779 -1.678 -1.763", "H 1.466 -0.996 0.154", "H -0.574 -1.797 -2.572", "H 1.347 2.799 1.027", "H -2.917 0.199 -2.012", "H 2.224 -3.140 -0.653", "H 3.060 -2.031 -1.335", "H -0.389 1.386 -2.173", "H 1.261 0.549 0.455", "H 2.340 2.629 -0.154"], "saddle 1": ["O 0.461 0.017 2.778", "Ti 0.387 -0.337 1.007", "O 1.723 1.299 0.661", "O 2.220 -1.440 1.214", "O -0.996 0.728 0.410", "Si -2.142 1.047 -0.659", "F -3.547 1.620 -0.161", "F -1.569 2.420 -1.341", "F -2.254 0.193 -2.009", "O -3.032 -0.862 0.208", "O 0.974 -0.721 -1.090", "O 1.249 1.882 -1.919", "O -0.565 -1.893 0.944", "H 0.303 -0.633 3.482", "H 1.683 1.685 -0.254", "H 2.487 -2.009 0.472", "H -2.284 -1.455 0.452", "H 2.342 -1.960 2.025", "H 1.091 0.090 -1.637", "H 0.390 -1.317 -1.584", "H 0.395 2.341 -1.998", "H 1.845 2.305 -2.557", "H 2.661 1.171 0.877", "H -0.232 -2.795 1.080", "H -3.590 -1.374 -0.399"], "intermediate 1": ["O 2.165 1.146 -1.400", "Ti 0.891 0.088 -0.691", "O 2.100 -1.673 -1.205", "O -0.498 -1.509 -0.416", "O -0.436 1.279 -0.331", "Si -1.176 2.208 0.787", "F -0.270 3.221 1.669", "F -1.646 3.409 -0.256", "F -2.706 1.906 1.230", "O -0.740 0.915 2.157", "O 0.220 -0.307 -2.721", "O -2.133 -1.318 1.735", "O 1.479 -0.106 1.059", "H 2.965 0.878 -1.879", "H 2.897 -1.806 -0.666", "H -0.132 -2.407 -0.452", "H 0.178 0.556 2.011", "H -1.115 -1.475 0.363", "H 0.341 0.403 -3.373", "H -0.679 -0.653 -2.846", "H -3.082 -1.230 1.546", "H -2.059 -2.035 2.385", "H 2.382 -1.752 -2.132", "H 2.380 0.155 1.312", "H -1.325 0.105 2.114"], "saddle 2": ["O 0.470 0.321 2.616", "Ti 0.389 -0.252 0.923", "O 1.907 1.013 0.290", "O 1.922 -1.667 1.461", "O -0.951 0.733 0.240", "Si -2.177 0.758 -0.868", "F -3.602 1.450 -0.522", "F -1.602 2.211 -1.529", "F -2.096 0.058 -2.337", "O -2.751 -0.810 -0.167", "O 0.907 -1.023 -1.023", "O 1.149 2.467 -1.715", "O -0.875 -1.746 0.988", "H 1.152 0.193 3.296", "H 2.304 1.568 0.981", "H 2.079 -2.442 0.897", "H -1.896 -1.410 0.383", "H 1.960 -1.979 2.381", "H 0.560 -1.895 -1.274", "H 1.826 -0.985 -1.335", "H 1.413 3.399 -1.671", "H 0.170 2.470 -1.681", "H 1.657 1.623 -0.486", "H -0.605 -2.670 0.867", "H -3.310 -1.386 -0.713"], "intermediate 2": ["O -0.809 -0.899 -1.240", "Ti 1.052 -0.264 -0.293", "O 1.708 -1.628 -1.794", "O 1.027 1.133 -1.837", "O 0.241 0.944 0.696", "Si -0.996 2.051 0.946", "F -0.599 3.438 1.702", "F -0.603 2.799 -0.573", "F -1.343 1.326 2.449", "O -2.551 1.769 0.457", "O 2.769 -0.076 0.174", "O -1.363 -1.407 2.473", "O 0.605 -1.829 0.902", "H -1.242 -0.276 -1.848", "H 2.614 -1.599 -2.142", "H 0.884 0.864 -2.760", "H -2.757 2.082 -0.436", "H 0.417 1.881 -1.627", "H 3.547 -0.585 -0.107", "H -1.225 -1.742 3.373", "H 0.594 -2.731 0.539", "H -1.398 -0.428 2.559", "H 1.122 -1.889 -2.524", "H -0.188 -1.717 1.549", "H -1.503 -1.220 -0.640"], "saddle 3": ["O -1.512 -0.269 -1.186", "Ti -0.011 -0.760 0.125", "O 1.380 -2.000 1.143", "O -0.712 0.048 1.657", "O 1.036 0.453 -0.264", "Si 1.598 2.666 0.583", "F 3.016 1.934 0.570", "F 1.084 2.982 -0.904", "F 2.067 4.151 1.011", "O 0.531 2.325 1.716", "O 0.423 -2.247 -1.430", "O -1.507 2.199 -1.988", "O -1.528 -2.573 0.678", "H -1.552 0.686 -1.524", "H 1.025 -2.705 1.712", "H -1.389 -0.334 2.236", "H -1.703 -2.704 1.623", "H -0.633 2.553 -1.744", "H 0.206 -1.984 -2.340", "H 1.329 -2.597 -1.458", "H -1.561 2.298 -2.952", "H -2.417 -0.576 -1.011", "H 2.088 -1.563 1.646", "H -1.272 -3.445 0.339", "H 0.014 1.463 1.760"], "the products' complex": ["O -0.365 1.342 0.255", "Ti 0.638 0.548 -1.591", "O -0.979 -0.737 -1.625", "O 2.014 2.028 -1.052", "O 1.596 -0.794 -0.379", "Si -1.004 -1.623 2.258", "F -0.555 -1.347 3.869", "F -1.471 -1.941 0.633", "F -1.903 -2.903 2.723", "O 0.591 -1.851 1.788", "O -0.575 2.031 -2.441", "O -1.704 -0.110 2.112", "O 1.354 0.175 -3.000", "H -0.909 0.847 0.919", "H -1.202 -1.207 -0.778", "H 2.146 2.268 -0.120", "H 1.236 -1.766 2.507", "H 2.881 2.064 -1.489", "H -1.393 2.314 -2.000", "H 1.193 -1.197 0.456", "H 2.153 -1.472 -0.794", "H -1.687 0.416 2.927", "H -1.029 -1.389 -2.343", "H -0.733 2.050 -3.400", "H -0.292 2.256 0.566"], "saddle 4": ["O -0.684 0.706 1.816", "Ti 0.174 -0.810 0.540", "O 0.629 -1.681 2.437", "O 1.875 0.398 1.061", "O -0.261 0.393 -0.900", "Si -1.630 1.107 -1.593", "F -3.035 0.273 -1.493", "F -1.296 0.380 -3.076", "F -2.035 1.841 -0.063", "O -1.546 2.603 -2.303", "O 1.436 -1.776 -0.372", "O 1.670 0.132 -2.347", "O -1.256 -1.846 0.531", "H 2.302 0.863 -2.227", "H -0.109 -2.010 2.977", "H 2.750 -0.020 1.116", "H -1.176 0.393 2.592", "H 1.802 1.011 1.811", "H -1.301 1.262 1.279", "H 1.240 -2.684 -0.658", "H 2.047 -0.650 -1.881", "H 0.723 0.332 -1.710", "H 1.234 -1.218 3.041", "H -1.846 -2.343 1.119", "H -1.706 3.342 -1.699"]}, "run_times": ["search by a learned potential (OrbMol-v2) plus a model of solvation (25 atoms): 663 s on 32 vCPUs (AMD EPYC).", "convergence of saddles, with the descents to their ends, by B3LYP-D4 in C-PCM water, in PySCF, 12 runs (25 atoms): 581 to 2,180 s each on 8 vCPUs (AMD EPYC, Intel Xeon).", "relaxation of the lowest candidates by B3LYP-D4 in C-PCM water, in PySCF, 10 runs (12 to 25 atoms): 219 to 742 s each on 8 vCPUs (AMD EPYC, Intel Xeon).", "search by a learned potential (OrbMol-v2) plus a model of solvation, 5 runs (12 to 25 atoms): 101 to 2,507 s each on 16 vCPUs (AMD EPYC, Intel Xeon).", "vibrations by B3LYP-D4 in C-PCM water, in PySCF, 11 runs (12 to 25 atoms): 133 to 1,599 s each on 16 vCPUs (AMD EPYC, Intel Xeon).", "def2-TZVPD single points in PySCF, in four functionals in SMD water, and in ωB97M-V also in C-PCM and a vacuum, 14 runs (25 atoms): 709 to 1,085 s each on 8 vCPUs (AMD EPYC, Intel Xeon).", "relaxation of the lowest candidates by B3LYP-D4 in C-PCM water, in PySCF, 4 runs (3 to 13 atoms): 16 to 163 s each on 4 vCPUs (AMD EPYC).", "vibrations by B3LYP-D4 in C-PCM water, in PySCF, 4 runs (3 to 13 atoms): 7 to 149 s each on 4 vCPUs (AMD EPYC, Intel Xeon).", "search by a learned potential (OrbMol-v2) plus a model of solvation, 3 runs (3 to 9 atoms): 10 to 205 s each on 4 vCPUs (AMD EPYC, Intel Xeon).", "def2-TZVPD single points in PySCF, in four functionals in SMD water, and in ωB97M-V also in C-PCM and a vacuum, 5 runs (3 to 13 atoms): 18 to 299 s each on 4 vCPUs (AMD EPYC)."]}